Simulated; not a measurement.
{"formula": "C11H15Cl6NO3", "space_group": "P2_1", "property": "effective masses", "method": {"name": "r²SCAN+rVV10 without spin–orbit coupling or phonons, as the bare bands' conductivity masses, averaged over each edge's carriers at 300 K", "program": "The DFT code and BoltzTraP2 26.3.1"}, "notes": ["A carrier's mass is the harmonic mean over directions.", "The distance to the next band is the least at one k-point, among the states within 0.1 eV of the edge.", "Values are capped at 50 mₑ. A heavier mass is only rough, and the interpolation's noise can make it far too light.", "Coordinates of k are in the reciprocal axes of the conventional cell.", "The remaining notes are on the crystal's structure and ground state.", "In a crystal of molecules, the gap in r²SCAN+rVV10 was typically 35 to 45% narrower than by G₀W₀ in our tests."], "caution": "Some of these results are doubtful; see the notes after them.", "values": {"electron_mass_mₑ": 2.8, "electron_masses_by_direction_mₑ": {"along b": 0.94, "at 3° from a": "over 50", "at 3° from the normal to the ab plane": "over 50"}, "electron_density_of_states_mass_mₑ": 7.5, "effective_density_of_conduction_states_at_300_K_per_cm3": 5.1e+20, "conduction_bottom_at": "near k = (0.28, 0, 0.23)", "distance_to_the_next_conduction_band_eV": 0.31, "hole_mass_mₑ": 4.2, "hole_masses_by_direction_mₑ": {"along b": 2.6, "along a": 3.1, "normal to the ab plane": "over 50"}, "hole_density_of_states_mass_mₑ": 4.2, "effective_density_of_valence_states_at_300_K_per_cm3": 2.1e+20, "valence_top_at": "zone-boundary point k = (0, 0, 0.5)", "distance_to_the_next_valence_band_eV": 0.06}, "structure": {"cell": {"a": 5.739, "b": 11.057, "c": 13.085, "beta": 98.55}, "sites": [["C", "2a", 0.0207, 0, 0.1849], ["C", "2a", 0.0328, 0.6712, 0.9472], ["C", "2a", 0.0409, 0.6339, 0.8341], ["C", "2a", 0.1167, 0.2158, 0.2406], ["C", "2a", 0.2633, 0.6528, 0.0168], ["C", "2a", 0.2949, 0.6064, 0.4464], ["C", "2a", 0.359, 0.6472, 0.342], ["C", "2a", 0.3914, 0.964, 0.8682], ["C", "2a", 0.4422, 0.5395, 0.283], ["C", "2a", 0.4552, 0.2466, 0.644], ["C", "2a", 0.4837, 0.5713, 0.1736], ["H", "2a", -0.002, 0.2689, 0.0534], ["H", "2a", 0.0556, 0.3085, 0.2271], ["H", "2a", 0.1139, 0.1287, 0.0222], ["H", "2a", 0.1091, 0.1922, 0.3207], ["H", "2a", 0.1125, 0.5543, 0.1206], ["H", "2a", 0.2229, 0.6421, 0.8188], ["H", "2a", 0.194, 0.6829, 0.2996], ["H", "2a", 0.2993, 0.2112, 0.2269], ["H", "2a", 0.3156, 0.4654, 0.2778], ["H", "2a", 0.285, 0.2102, 0.6093], ["H", "2a", 0.3921, 0.0059, 0.6744], ["H", "2a", 0.4001, 0.149, 0.8275], ["H", "2a", 0.4363, 0.2856, 0.7186], ["H", "2a", 0.4675, 0.8002, 0.924], ["H", "2a", 0.497, 0.8199, 0.4043], ["O", "2a", 0.1826, 0.964, 0.877], ["O", "2a", 0.4515, 0.6909, 0.992], ["O", "2a", 0.4649, 0.3722, 0.1112], ["N", "2a", 0.262, 0.5978, 0.1078], ["Cl", "2a", 0.0131, 0.4582, 0.6859], ["Cl", "2a", 0.0783, 0.4876, 0.4287], ["Cl", "2a", 0.1719, 0.4053, 0.9005], ["Cl", "2a", 0.1692, 0.7291, 0.5092], ["Cl", "2a", 0.3154, 0.968, 0.1647], ["Cl", "2a", 0.4554, 0.0528, 0.469]], "relaxed_in": "r²SCAN+rVV10", "starting_structure": "a measured one from the Crystallography Open Database"}, "ground_state": {"method": "r²SCAN+rVV10", "program": "dft", "energy_above_hull_meV_per_atom": 224, "magnetic_order": "none"}, "notes_on_the_results": {"notes": ["The conduction band comes within 0.02 eV of its bottom at the zone-boundary point k = (0, 0, 0.5) too.", "Electrons, whose edge lies at a point near k = (0.28, 0, 0.23): 0.94 mₑ along b, 120 at 3° from a and 580 at 3° from the normal to the ab plane, with a harmonic mean of 2.80. Their band comes within 0.02 eV of that edge at the zone-boundary point k = (0, 0, 0.5), where the gap counts as direct. Their density-of-states mass, with all bands and valleys, is 7.46 mₑ. At the edge's own wavevector, the next band lies 0.52 eV higher. Among the states within 0.1 eV of the edge, that vertical distance falls to about 0.31 eV.", "Holes, whose edge lies at the zone-boundary point k = (0, 0, 0.5): 2.56 mₑ along b, 3.07 along a and 5500 normal to the ab plane, with a harmonic mean of 4.19. Their density-of-states mass, with all bands and valleys, is 4.18 mₑ. At the edge's own wavevector, the next band lies 0.26 eV lower. Among the states within 0.1 eV of the edge, that vertical distance falls to about 0.06 eV.", "The remaining notes are on the crystal's structure and ground state.", "Its volume ends 6% smaller than in the measured structure from which it began. The calculation leaves out thermal and zero-point expansion."], "on_the_method": {"known_error": "We have no test on crystals of molecules or on bands as narrow as its holes', whose masses depend strongly on the functional, and whose real carriers often hop as small polarons."}}, "run_times": {"this_property": ["r²SCAN+rVV10 single point with band energies, 7 runs (72 atoms, 12 k-points): from 14 s (bands at 2 k-points) to 4.6 min (bands at 320 k-points) on 16 vCPUs (AMD EPYC), summing to 16 min.", "BoltzTraP2, band interpolation and Boltzmann transport (72 atoms, 4 bands, 555 irreducible k-points): 13 s on 4 vCPUs (AMD EPYC).", "Together these used 4.3 vCPU-hours."]}}